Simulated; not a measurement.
{"formula": "CrB", "space_group": "Cmcm", "property": "relaxed structure and ground state", "method": {"name": "r²SCAN0", "program": "dft", "in_general": "The crystal is relaxed with density functional theory in a plane-wave PAW code, using r²SCAN0, a hybrid of r²SCAN with a quarter of exact exchange, with spin. DFT starts from a learned potential's guess (PET-MAD or PET-OMat) where that lies near the starting structure, and from the starting structure too where the guess goes far. A few collinear magnetic orders are tried wherever a moment survives, and the relaxation keeps the starting symmetry unless such an order lowers it. All this is at 0 K, for perfectly ordered crystals, without zero-point energy, spin–orbit coupling, a Hubbard U or long-range dispersion forces. Here r²SCAN relaxes each crystal first and searches its magnetic orders. r²SCAN0 then relaxes it again on a coarser k-mesh, and its energy is corrected to the usual mesh by the change that r²SCAN shows between the two. In HSE06, where we tested it, that leaves an error of about 2 meV per atom in an insulator, and up to 20 in a metal. Where both functionals give a crystal no moments and a gap of over 0.15 eV, and r²SCAN shows that the coarser mesh displaces its structure, that is corrected in the same way."}, "notes": ["r²SCAN0 began from r²SCAN's result, and ran on a coarser k-mesh. Its energy is corrected to the usual mesh by the change that r²SCAN shows between the two, which in a metal leaves it uncertain by 5 to 20 meV per atom."], "caution": "Some of these results are doubtful; see the notes after them.", "structure": {"cell": {"a": 3.337, "b": 7.972, "c": 2.951}, "sites": [["Cr", "4c", 0, 0.146, 0.25], ["B", "4c", 0, 0.4442, 0.25]], "relaxed_in": "r²SCAN0", "starting_structure": "a measured one from the Crystallography Open Database", "before_relaxation": {"space_group": "Cmcm", "cell": {"a": 2.969, "b": 7.858, "c": 2.932}, "sites": [["Cr", "4c", 0, 0.1445, 0.25], ["B", "4c", 0, 0.435, 0.25]]}}, "values": {"volume_Å3_per_atom": 9.81, "density_g_per_cm3": 5.31, "formation_energy_eV_per_atom": -0.129, "band_gap_eV": 0.0, "magnetic_order": "antiferromagnetic", "net_spin_moment_μB_per_formula_unit": 0.0, "largest_atomic_spin_moment_μB": 2.96}, "measured": ["Measured at an unlisted temperature: a = 2.969 Å, b = 7.858 Å and c = 2.932 Å (Wyckoff, Crystal Structures, volume 1, 1963; COD 9008948). The relaxed volume is 14.8% larger. In the measured cell, the relaxed fractional coordinates put every atom within 0.08 Å of its measured place."], "notes_on_the_results": {"notes": ["Relaxed CrB: space group Cmcm, 4 atoms in the primitive cell, 9.81 Å³ per atom, 5.31 g/cm³", "Neighbours: Cr has 7 B (2 at 2.32, 4 at 2.34 and 1 at 2.38 Å) and 8 Cr (2 at 2.76, 4 at 2.78 and 2 at 2.95 Å). B has 2 B at 1.72 Å (118° apart) and 7 Cr (2 at 2.32, 4 at 2.34 and 1 at 2.38 Å).", "Formation energy: −0.129 eV per atom, from antiferromagnetic bcc Cr (space group Im-3m) and α-rhombohedral B (space group R-3m).", "Magnetism: antiferromagnetic, with no net moment. Spins are opposed in half of the Cr–Cr pairs at 2.76 Å and in half at 2.78 Å. The spins form (001) layers 1.5 Å apart, two up and two down. The moments within atomic spheres, whose radii are about 0.4 of each atom's shortest bond and so grow with it, are Cr ±2.96, B ±0.09 μB. This order is the lowest that a search in r²SCAN found from 15 collinear starts. In r²SCAN itself, the best order with opposed spins lies 7.7 meV per Cr below parallel spins.", "The d or f electrons can settle in several states. Started with a U on them, they end 11 meV per atom lower than from the usual start, before r²SCAN0 moves any atom, and that state is given. The U itself isn't in the result. In a metal so small a difference may come from the coarse k-mesh, so the other state may be the lower. In a magnetic alloy or element, r²SCAN0 has several states of the d orbitals, and one of lower symmetry may lie below this one. In our tests in HSE06 one did in four of eight such metals, by 0.04 to 0.21 eV per atom.", "This state shifts atoms by up to 0.06 Å, which is averaged out in the structure above.", "r²SCAN had relaxed the crystal to 8.27 Å³ per atom.", "Band gap (r²SCAN0): none, so it is a metal."], "on_the_method": {"caveats": ["The U itself isn't in the result. In a metal so small a difference may come from the coarse k-mesh, so the other state may be the lower. In a magnetic alloy or element, r²SCAN0 has several states of the d orbitals, and one of lower symmetry may lie below this one. In our tests in HSE06 one did in four of eight such metals, by 0.04 to 0.21 eV per atom."]}}, "run_times": {"this_calculation": ["r²SCAN single point, 21 runs: from 4 s (4 atoms, 972 k-points, light settings) to 11 s (4 atoms, 864 k-points, spin-polarised, light settings) on 4 vCPUs (AMD EPYC), summing to 2.7 min.", "r²SCAN single point, 7 runs (spin-polarised): from 6 s (8 atoms, 486 k-points, light settings) to 24 s (8 atoms, 3,456 k-points) on 16 vCPUs, summing to 86 s.", "r²SCAN relaxation (4 atoms, 1,200 k-points, 6 steps): 9 s on 4 vCPUs (AMD EPYC).", "r²SCAN relaxation, 6 runs: from 9 s (4 atoms, 6,912 k-points, 7 steps) to 35 s (8 atoms, 486 k-points, spin-polarised, 9 steps) on 16 vCPUs, summing to 1.9 min.", "r²SCAN0 single point, 5 runs: from 35 s (4 atoms, 768 k-points) to 16 min (8 atoms, 384 k-points, spin-polarised) on 16 vCPUs, summing to 35 min.", "r²SCAN0 relaxation, 3 runs (spin-polarised): from 4.9 min (8 atoms, 240 k-points, 3 steps) to 30 min (8 atoms, 384 k-points, 11 steps) on 16 vCPUs (AMD EPYC), summing to 43 min.", "r²SCAN0 relaxation, with its SCF unconverged (4 atoms, 768 k-points, spin-polarised): 34 s on 16 vCPUs (AMD EPYC).", "Together these used 22 vCPU-hours."]}}